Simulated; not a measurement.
{"formula": "MgPd6P", "space_group": "R-3", "property": "Bader charges", "method": {"name": "r²SCAN, with Bader's analysis of the density", "program": "our DFT code", "known_error": "In our tests on over 100 crystals, our DFT code's and VASP's mean charges of an element differed by 0.01 e in the median, and by about 0.3 e at most, in perchlorates, where our DFT code's match a calculation with all the electrons."}, "notes": ["A Bader charge is not an oxidation state: in a salt it's usually smaller, and in an alloy it also counts how the atoms share the space.", "Our own script averages the atoms' charges, and gives any maximum of the density on a bond between two like atoms of a non-metal or metalloid to those atoms.", "Electrons between the atoms, as in an electride, count as an atom's unless the density has a maximum there."], "values": {"mean_charges_e": {"Mg": 1.6, "Pd": -0.34, "P": 0.42}, "mean_basin_volumes_Å3": {"Mg": 5.9, "Pd": 17.9, "P": 10.6}}, "structure": {"cell": {"a": 7.647, "c": 7.334}, "sites": [["Mg", "3a", 0, 0, 0], ["Pd", "18f", 0.0414, 0.2502, 0.6851], ["P", "3b", 0, 0, 0.5]], "relaxed_in": "r²SCAN", "starting_structure": "a calculated one from the Alexandria database"}, "ground_state": {"method": "r²SCAN", "program": "our DFT code", "energy_above_hull_meV_per_atom": 82, "magnetic_order": "none"}, "run_times": {"this_property": ["Our DFT code, r²SCAN single point with Bader charges (8 atoms, 800 k-points): 40 s on 4 vCPUs (Intel Xeon)."]}}